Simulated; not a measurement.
{"formula": "SrAg2O4", "space_group": "I4_1/a", "property": "spin–orbit splittings at the band edges", "method": {"name": "r²SCAN with spin–orbit coupling", "program": "dft", "known_error": "In our tests on 11 semiconductors with no atom heavier than tellurium, r²SCAN's split-off energies were typically 5% under the measured ones (in Carrier and Wei, arXiv:cond-mat/0403409), while its gaps are usually too narrow, and its spin splittings have had only one test against measurement (Sakano et al., arXiv:1205.3005)."}, "notes": ["The bands, and so the gap, were made self-consistent with spin–orbit coupling, with no atom moved.", "The crystal has an inversion, which with time reversal keeps every level twofold, so no band's spins are split.", "Coordinates of k are in the reciprocal axes of the conventional cell.", "The remaining notes are on the crystal's structure and ground state.", "In our tests on oxides and fluorides of Cu or Ag that is beyond divalent, the gap in r²SCAN was typically 45 to 65% narrower than HSE06's, which may itself be too wide."], "values": {"r²SCAN_gap_without_the_coupling_eV": 1.32, "r²SCAN_gap_with_the_coupling_eV": 1.32, "valence_top_at": "near k = (0.25, 0.42, 0)", "conduction_bottom_at": "near k = (0, 0, 0.25)", "valence_spin_splitting_meV": 0, "valence_spin_splitting_coefficient_α_eV_Å": 0, "conduction_spin_splitting_meV": 0, "conduction_spin_splitting_coefficient_α_eV_Å": 0}, "structure": {"origin_choice": 2, "cell": {"a": 6.143, "c": 10.2}, "sites": [["Ag", "8c", 0, 0, 0], ["Sr", "4b", 0, 0.25, 0.625], ["O", "16f", 0.1436, 0.0315, 0.8248]], "relaxed_in": "r²SCAN", "starting_structure": "a calculated one from the Open Quantum Materials Database"}, "ground_state": {"method": "r²SCAN", "program": "dft", "energy_above_hull_meV_per_atom": 0, "magnetic_order": "none"}, "notes_on_the_results": {"notes": ["Without the coupling, neither edge is a threefold level that lies clear of the other bands, so no split-off energy is given."]}, "run_times": {"this_property": ["r²SCAN+SOC single point with band energies (14 atoms, 4×4×4 k-mesh, with a search for the band edges over many further k-points): 10 s on 16 vCPUs (AMD EPYC)."]}}